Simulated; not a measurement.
{"material": "A free film of θ (C2/m) Al2O3 with (100) faces, 6 layers of cations thick, in a 2×1 cell, at its crystal's own lattice, with 1 × (O replaced by 2 Cl) on each face of the cell", "series": ["A free film of θ (C2/m) Al2O3 with (100) faces, 6 layers of cations thick, in a 2×1 cell, at its crystal's own lattice, with both faces ended alike. What changes is the ending."], "method": "Plane-wave PAW DFT in VASP 6.6.1, with static nuclei and a 600 eV cutoff, on a neutral periodic film of Al24O34Cl4 with 14 Å of vacuum and a dipole correction. It was cut from the crystal's r²SCAN+rVV10 structure (indexed on a cell of 11.771, 2.904 and 5.610 Å at 90.0°, 104.0° and 90.0°), with a face of 5.807 × 5.610 Å at 90.0°. Energies are on a 2×2 k-mesh that is shifted off Γ. Levels are on a 2×2 one with Γ, which can miss a band's edge, and so are HSE06's energies, as differences from r²SCAN+rVV10's. One-shot HSE06 is HSE06's energy and levels on r²SCAN+rVV10's orbitals, without self-consistency. There is no vibrational energy, substrate or electrode. The learned potential PET-MAD, with an electrostatic term of ours, relaxed 572 arrangements of a face on 2 cuts of the crystal, with the inside held, and then 40 whole films. It also relaxed 1 start made from the forms that like films take at another thickness or strain, in a smaller cell or in a like compound. With steps from PET-MAD, r²SCAN+rVV10 relaxed 3 structures, and this is the lowest that keeps the phase. The others ended +0.06 and +0.12 eV from it. No larger cell was searched, and no other phase unless this film or a like one fell into it. Its cations were cut only as they can be in the face's smallest cell. Every atom was free, with no symmetry. The other functionals' values are single points on that structure and on its crystal's. By our own marks, a film keeps its phase if at most a twentieth of its middle layers' bonds break, as few are new, and as vectors they lie within 0.35 Å of the crystal's on average. A bond that moves by over 1.2 Å counts as broken.", "known_errors": ["We have no measured energy for this sort of ending.", "The crystals' ionisation energies in HSE06, one-shot or self-consistent, against 9 from photoemission on oxides and GaN: 7% off on average (our mark is 10%), and 3 are too large in size; the changes between them are 71% off (mark 50%), and 24 of 27 go the right way. This missed our marks.", "A search with twice the effort, from another seed, found a lower form, by over 0.02 J/m², in 3 of 34 films with an ending or moved ions that keep their phase. The largest gain was 0.09 J/m², or 8% of their mean surface energy.", "The records give the forms so found, but a film with no such start may have missed as much.", "In PBEsol, Quantum ESPRESSO's energies for each area differ from VASP's by 1.1% on average, in 82 of our bare films.", "On average over the 27 of our bare Al2O3 films that had both, one-shot HSE06 differs from self-consistent HSE06 by 0.2% in the energy for each area, +0.06 eV (+0.8%) in the ionisation energy and -0.01 eV (-0.2%) in the gap."], "thickness_at_the_crystal's_density_nm": 1.71, "r²SCAN+rVV10_phase": "Of the 56 bonds that its middle has as cut, it has broken 0, and it has made 0 new. As vectors they lie 0.01 Å from the crystal's. The coordination there is 4.9. So it keeps its phase.", "energies": {"about": "The film's energy over that of its crystal and the gases, for the area of its two faces, so it's their mean. The cell takes up 4 HCl and gives off 2 H2O, as free molecules at 0 K.", "surface_energy_J_per_m2": {"r²SCAN+rVV10": 1.192, "r²SCAN": 1.081, "PBEsol": 0.979, "LDA": 1.062, "one-shot HSE06": 0.959, "spread_as_percent_of_the_main_value": 20}, "the_compound's_usual_phase": "α (corundum, R-3c)", "the_film's_energy_over_that_phase's_crystal_and_the_gases_meV_per_cation": {"r²SCAN+rVV10": 279.0, "r²SCAN": 237.7, "PBEsol": 260.6, "LDA": 307.8, "one-shot HSE06": 207.6}, "its_own_crystal's_part_of_that_meV_per_cation": {"r²SCAN+rVV10": 76.9, "r²SCAN": 54.6, "PBEsol": 94.7, "LDA": 127.8, "one-shot HSE06": 45.1}, "coverage": "3.07 × (O replaced by 2 Cl) per nm²", "energy_of_the_change_from_the_bare_film_eV": {"for": "each (O replaced by 2 Cl)", "r²SCAN+rVV10": 0.395, "r²SCAN": 0.578, "PBEsol": 0.505, "LDA": 0.303, "one-shot HSE06": 0.575, "methods_agree_on_the_sign": "yes"}}, "r²SCAN+rVV10_stress": {"about": "The film's stress beyond its crystal's, as the mean of its two faces. It's positive where a face would shrink, and x is along the cell's first axis.", "surface_stress_N_per_m": {"xx": -1.05, "yy": -2.1, "xy": -0.56}}, "levels_eV": {"the_top's_vacuum_over_the_bottom's": {"r²SCAN+rVV10": -0.01, "r²SCAN": -0.01, "PBEsol": 0.0, "LDA": 0.0}, "about_the_edges": "Against the vacuum beside each face. The film's own edges are its last filled and first empty levels, wherever in the film they lie. The crystal's edges are those of the bulk, placed by the mean potential at the middle layers' cations, so they leave out surface states and confinement.", "the_film's_own_edges": {"r²SCAN+rVV10": {"top": {"ionisation_energy": 8.35, "electron_affinity": 4.03}, "bottom": {"ionisation_energy": 8.35, "electron_affinity": 4.03}, "gap": 4.32}, "one-shot HSE06": {"top": {"ionisation_energy": 9.04, "electron_affinity": 3.87}, "bottom": {"ionisation_energy": 9.05, "electron_affinity": 3.88}, "gap": 5.17}}, "the_crystal's_edges": {"r²SCAN+rVV10": {"top": {"ionisation_energy": 9.58, "electron_affinity": 4.02}, "bottom": {"ionisation_energy": 9.59, "electron_affinity": 4.02}, "gap": 5.56}, "one-shot HSE06": {"top": {"ionisation_energy": 10.42, "electron_affinity": 3.85}, "bottom": {"ionisation_energy": 10.43, "electron_affinity": 3.86}, "gap": 6.57}}, "change_in_the_crystal's_ionisation_energy_from_the_bare_film_as_the_faces'_mean": {"r²SCAN+rVV10": 2.55, "one-shot HSE06": 2.55, "methods_agree_on_the_sign": "yes"}}, "r²SCAN+rVV10_structure": {"about": "Coordinations are Hoppe's effective ones, with their weighted bond lengths. An anion's charge is Bader's, with its hydrogens'. A face's anions are those down to 1.2 Å under its outer layer of cations.", "space_group_within_0.05_A": "P-1", "its_cut_leaves_two_like_faces": true, "the_crystal": {"coordination": 4.9, "bond_A": 1.85, "bader_charge_e": 2.5, "anions": ["8 O on 3 cations at 1.81 Å, -1.66 e", "4 O on 4 cations at 1.93 Å, -1.68 e"]}, "layers_of_cations_from_the_top": {"coordination": [4.2, 4.9, 4.9, 4.9, 4.9, 4.2], "bond_A": [1.859, 1.85, 1.85, 1.85, 1.85, 1.859], "bader_charge_e": [2.49, 2.5, 2.5, 2.5, 2.5, 2.49]}, "spacings_between_them_A": [2.902, 2.866, 2.841, 2.866, 2.901], "their_changes_from_the_crystal's_percent": [2.1, -0.1, 0.0, -0.1, 2.1], "each_face's_anions_and_any_foreign_ones_inside": {"top": ["1 Cl on 1 cation at 2.15 Å, -0.80 e", "1 Cl on 3 cations at 2.46 Å, -0.83 e", "3 O on 3 cations at 1.81 Å, -1.66 e"], "bottom": ["1 Cl on 1 cation at 2.15 Å, -0.80 e", "1 Cl on 3 cations at 2.46 Å, -0.83 e", "3 O on 3 cations at 1.81 Å, -1.66 e"]}, "cell_A": [[5.807, 0.0, 0.0], [0.0, 5.61, 0.0], [0.0, 0.0, 34.1]], "fractional_positions": {"Cl": "0.4734 0.3975 0.7945; 0.7691 0.7725 0.7460; 0.2306 0.1714 0.2539; 0.5278 0.5455 0.2054", "Al": "0.4727 0.4311 0.7317; 0.0210 0.4459 0.7165; 0.2488 0.9382 0.6992; 0.7501 0.0157 0.6956; 0.7433 0.4715 0.6370; 0.2554 0.4661 0.6368; 0.4987 0.9800 0.6145; 0.0004 0.9804 0.6143; 0.2500 0.7090 0.5529; 0.7497 0.7094 0.5529; 0.4999 0.2219 0.5303; 0.0000 0.2223 0.5303; 0.0000 0.7216 0.4696; 0.5001 0.7220 0.4696; 0.2503 0.2345 0.4470; 0.7500 0.2349 0.4470; 0.9997 0.9634 0.3856; 0.5013 0.9638 0.3854; 0.7446 0.4777 0.3631; 0.2568 0.4723 0.3629; 0.2498 0.9282 0.3043; 0.7512 0.0054 0.3007; 0.9792 0.4977 0.2834; 0.5274 0.5125 0.2683", "O": "0.2478 0.6639 0.7242; 0.2374 0.2168 0.7224; 0.7535 0.2860 0.7211; 0.4992 0.9571 0.6699; 0.9996 0.9565 0.6692; 0.4990 0.4740 0.6663; 0.9994 0.4777 0.6642; 0.7493 0.1894 0.6143; 0.2498 0.1893 0.6130; 0.2503 0.7401 0.6094; 0.7490 0.7414 0.6091; 0.9994 0.9505 0.5579; 0.5001 0.9502 0.5579; 0.5001 0.4986 0.5542; 0.9997 0.4991 0.5541; 0.2501 0.2129 0.5016; 0.7499 0.2130 0.5015; 0.2501 0.7308 0.4984; 0.7500 0.7309 0.4983; 0.0003 0.4447 0.4458; 0.5000 0.4453 0.4457; 0.5000 0.9936 0.4420; 0.0006 0.9933 0.4420; 0.2511 0.2025 0.3908; 0.7497 0.2037 0.3905; 0.7503 0.7545 0.3869; 0.2508 0.7544 0.3856; 0.0008 0.4660 0.3357; 0.5010 0.4697 0.3336; 0.0005 0.9873 0.3307; 0.5006 0.9867 0.3300; 0.2466 0.6578 0.2788; 0.7627 0.7267 0.2776; 0.7523 0.2796 0.2757"}}, "run_times": ["a crystal's r²SCAN+rVV10 relaxation in VASP, with steps from PET-MAD (10 atoms): 394 s on 16 vCPUs (Intel Xeon).", "a search of the faces with the learned potential PET-MAD, 6 runs (30 to 62 atoms): 121 to 583 s each on 16 vCPUs (AMD EPYC, Intel Xeon).", "a film's r²SCAN+rVV10 relaxation in VASP, with steps from PET-MAD, 4 runs (30 to 62 atoms): 309 to 1,190 s each on 16 vCPUs (AMD EPYC, Intel Xeon).", "relaxations with the learned potential PET-MAD, 3 runs (30 to 62 atoms): 21 to 32 s each on 8 vCPUs (AMD EPYC, Intel Xeon).", "a film's single points in VASP, in r²SCAN+rVV10, r²SCAN, PBEsol and the LDA, with Bader's charges by critic2, 2 runs (30 to 62 atoms): 259 to 860 s each on 16 vCPUs (AMD EPYC).", "a film's one-shot HSE06 single point in VASP, after one in r²SCAN+rVV10, 2 runs (30 to 62 atoms): 154 to 593 s each on 16 vCPUs (Intel Xeon).", "a crystal's single points in VASP, in r²SCAN+rVV10, r²SCAN, PBEsol and the LDA, with Bader's charges by critic2, 2 runs (10 to 20 atoms): 132 to 187 s each on 16 vCPUs (AMD EPYC).", "a crystal's one-shot HSE06 single point in VASP, after one in r²SCAN+rVV10 (20 atoms): 72 s on 16 vCPUs (Intel Xeon).", "a crystal's one-shot HSE06 single point in VASP, after one in r²SCAN+rVV10, 3 runs (10 atoms): 91 to 212 s each on 8 vCPUs (AMD EPYC).", "a crystal's r²SCAN+rVV10 relaxation in VASP, with steps from PET-MAD (10 atoms): 409 s on 8 vCPUs (AMD EPYC).", "a crystal's single points in VASP, in r²SCAN+rVV10, r²SCAN, PBEsol and the LDA, with Bader's charges by critic2, 2 runs (10 atoms): 132 to 185 s each on 8 vCPUs (AMD EPYC).", "a film's HSE06 single point in VASP, after one in r²SCAN+rVV10 (30 atoms): 613 s on 32 vCPUs (AMD EPYC).", "a crystal's HSE06 single point in VASP, after one in r²SCAN+rVV10 (10 atoms): 283 s on 16 vCPUs (AMD EPYC).", "a molecule's r²SCAN+rVV10 relaxation in VASP, and its single points in the other functionals, 2 runs (2 to 3 atoms): 239 to 457 s each on 16 vCPUs (AMD EPYC)."]}